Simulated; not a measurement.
{"formula": "CaVCrO4", "space_group": "P2_1/c", "property": "random alloy", "of": {"alloy": "Ca(V1-xCrx)2O4", "x": 0.5}, "method": {"name": "r²SCAN+U (U = 1 eV on Cr and 1 eV on V) on a special quasirandom cell of 56 atoms, at 0 K and without the entropy of mixing; the gap is HSE06's without spin–orbit coupling, from that cell's highest filled level to its lowest empty one", "program": "The DFT code, and icet 4.0 for the arrangement", "known_error": "In our tests on 44 magnetic insulators of 3d metals, HSE06 missed the measured gap, mostly an edge of absorption, by 0.7 eV on average, and was usually too wide."}, "notes": ["The gap is that of one small arrangement, whose outermost levels may lie on a few atoms, so it can differ in a larger cell.", "r²SCAN+U can choose the wrong magnetic order for an end member, or give one to a crystal that really has none.", "The distances are means over each shared site's 6 nearest atoms.", "V is spread evenly over 2 kinds of site, though real atoms may prefer one.", "The formation energy is relative to fcc Ca, Cr's fitted energy, V's fitted energy and O₂'s fitted energy."], "values": {"band_gap_eV": 2.93, "mixing_energy_meV_per_atom": 1.6, "interaction_parameter_eV_per_shared_site": 0.022, "formation_energy_eV_per_atom": -2.758, "net_spin_moment_μB_per_atom": 0.0, "mean_sizes_of_spin_moments_in_atomic_spheres_μB": {"Cr": 2.42, "V": 1.49}, "density_g_per_cm3": 4.71, "volume_Å3_per_atom": 10.42, "volume_above_vegards_law_percent": 0.0, "mean_nearest_neighbour_distances_Å": {"V–O": 2.04, "Cr–O": 2.02}}, "structure": {"cell": {"a": 2.994, "b": 10.65, "c": 9.15, "beta": 90.29}, "sites": [["Ca", "4e", 0.2492, 0.156, 0.2433], [{"V": 0.5, "Cr": 0.5}, "4e", 0.2507, 0.1127, 0.5641], [{"V": 0.5, "Cr": 0.5}, "4e", 0.2506, 0.6031, 0.5817], ["O", "4e", 0.249, 0.217, 0.976], ["O", "4e", 0.2501, 0.5728, 0.0811], ["O", "4e", 0.2499, 0.5248, 0.3829], ["O", "4e", 0.2535, 0.6626, 0.793]], "relaxed_in": "r²SCAN+U", "starting_structure": "one between the relaxed CaV2O4 and CaCr2O4, both begun in the structure of CaV2O4, which is a measured one from the Crystallography Open Database"}, "ground_state": {"method": "r²SCAN+U", "program": "dft", "energy_above_hull_meV_per_atom": 2}, "notes_on_the_results": {"notes": ["The cell's spins were started in the antiferromagnetic order that was found for CaCr2O4, with its ions' orbitals filled as in the end members. No other start was tried, so a lower state may exist, and a real alloy's spins may be disordered. The mixing energy is taken from each end member's own lowest state, which for CaV2O4 is antiferromagnetic.", "The structure is the supercell's average, in CaV2O4's symmetry, and the atoms lie up to 0.08 Å from its sites. A learned potential took the relaxation's first steps, and DFT finished it."]}, "run_times": {"this_property": ["The learned potential PET-OMat, first guess at the structure, which DFT may not use, 2 runs: 9 s (28 atoms) and 12 s (56 atoms) on 4 vCPUs.", "r²SCAN+U single point, 123 runs (spin-polarised): from 12 s (28 atoms, 32 k-points) to 2.2 min (28 atoms, 56 k-points, light settings) on 16 vCPUs (AMD EPYC), summing to 84 min.", "r²SCAN+U single point, 7 runs (28 atoms): from 11 s (56 k-points, light settings) to 5.2 min (128 k-points, spin-polarised) on 4 vCPUs, summing to 11 min.", "r²SCAN+U single point, 4 runs (spin-polarised): from 4 s (28 atoms, 40 k-points) to 5 s (56 atoms, 72 k-points) on one H100 GPU, summing to 19 s.", "r²SCAN+U search for the lowest filling of the orbitals, 4 runs (spin-polarised, light settings): from 99 s (56 atoms, 4 k-points) to 5.2 min (28 atoms, 10 k-points) on 4 vCPUs, summing to 14 min.", "r²SCAN+U relaxation, 15 runs (spin-polarised): from 25 s (28 atoms, 144 k-points, 2 steps) to 2.9 min (56 atoms, 45 k-points, 9 steps) on 16 vCPUs, summing to 23 min.", "r²SCAN+U relaxation, 2 runs (spin-polarised): 2.5 min (56 atoms, 16 k-points, 10 steps) and 3.4 min (28 atoms, 40 k-points, 9 steps) on 4 vCPUs.", "r²SCAN+U single point, 2 runs (28 atoms, 56 k-points, spin-polarised, light settings): 64 to 85 s each on 16 vCPUs (AMD EPYC).", "r²SCAN+U single point with band energies, 3 runs (56 atoms, 72 k-points, spin-polarised): from 70 s (bands at 19 k-points) to 2.2 min (bands at 69 k-points) on 16 vCPUs (AMD EPYC), summing to 5.0 min.", "r²SCAN+U single point, 91 runs: from 7 s (56 atoms, 24 k-points, spin-polarised, light settings) to 1.9 min (56 atoms, 64 k-points, spin-polarised) on 16 vCPUs, summing to 52 min.", "r²SCAN+U relaxation, 6 runs (spin-polarised): from 31 s (56 atoms, 24 k-points, 5 steps) to 3.6 min (56 atoms, 18 k-points, 7 steps) on 16 vCPUs, summing to 9.4 min.", "r²SCAN+U single point with band energies, 5 runs (56 atoms, spin-polarised): from 20 s (72 k-points, bands at 9 k-points) to 14 min (64 k-points, bands at 94 k-points) on 16 vCPUs, summing to 19 min.", "The learned potential PET-OMat, relaxations of the shaken end members, with the choice of their supercell (56 atoms): 45 s on 4 vCPUs (AMD EPYC).", "icet and the learned potential PET-OMat, search for a special quasirandom structure, and its relaxation to start DFT from (56 atoms): 55 s on 4 vCPUs (AMD EPYC).", "HSE06 single point with band energies (56 atoms, 12 k-points, bands at 1 k-point, spin-polarised): 2.9 min on 32 vCPUs (AMD EPYC).", "Together these used 55 vCPU-hours and 19 s of an H100.", "Its runs, timed or not, include those on its pure end members."]}}